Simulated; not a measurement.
{"formula": "Tl2SiS3", "space_group": "P-1", "property": "electric field gradients and quadrupole couplings", "method": {"name": "r²SCAN+rVV10", "program": "dft", "known_error": "In our tests on 74 crystals, 83 quadrupole couplings of various elements lay typically 10% from the measured ones, and within 25% four times in five, though small ones can be far off."}, "notes": ["The gradients are for atoms at rest. Vzz is the tensor's principal value of largest size. A coupling is the size of eQVzz/h, for the isotope's tabulated quadrupole moment Q (Stone, IAEA, INDC(NDS)-0833, 2021). A site's number counts its element's sites in the structure's order.", "Spin–orbit coupling is left out, which can move the gradients at and beside Tl. In our tests it moved some heavy elements' by next to nothing, and Bi's in Bi₂Se₃ by over half.", "We haven't compared a gradient at Tl1 and Tl2 with measurement, so the known error doesn't cover it.", "The remaining notes are on the crystal's structure and ground state.", "The gap in r²SCAN+rVV10 is typically 20 to 30% too narrow, by our tests.", "With spin–orbit coupling a gap in r²SCAN+rVV10 is usually too narrow, so it needn't be nearer the real one than the gap without."], "caution": "Some of these results are doubtful; see the notes after them.", "structure": {"cell": {"a": 6.549, "b": 6.681, "c": 8.328, "alpha": 68.2, "beta": 90.86, "gamma": 68.52}, "sites": [["Tl", "2i", 0.0592, 0.1115, 0.1713], ["Tl", "2i", 0.3112, 0.2574, 0.6098], ["Si", "2i", 0.4538, 0.4318, 0.1789], ["S", "2i", 0.1277, 0.5076, 0.2269], ["S", "2i", 0.2996, 0.7474, 0.5977], ["S", "2i", 0.479, 0.7511, 0.9962]], "relaxed_in": "r²SCAN+rVV10", "starting_structure": "a calculated one from the Materials Project"}, "values": {"sites": {"Tl1": {"Vzz_1e21_V_per_m2": -8.65, "asymmetry": 0.77}, "Tl2": {"Vzz_1e21_V_per_m2": -10.2, "asymmetry": 0.24}, "Si": {"Vzz_1e21_V_per_m2": -2.71, "asymmetry": 0.88}, "S1": {"Vzz_1e21_V_per_m2": 8.49, "asymmetry": 0.17, "Vzz_axis": "towards a neighbouring Si", "isotope": "33S", "quadrupole_coupling_size_MHz": 14.2, "highest_NQR_line_MHz": 7.15}, "S2": {"Vzz_1e21_V_per_m2": 8.93, "asymmetry": 0.12, "Vzz_axis": "towards a neighbouring Si", "isotope": "33S", "quadrupole_coupling_size_MHz": 15.0, "highest_NQR_line_MHz": 7.51}, "S3": {"Vzz_1e21_V_per_m2": -10.5, "asymmetry": 0.67, "Vzz_axis": "at 89° to its shortest bond (to Si)", "isotope": "33S", "quadrupole_coupling_size_MHz": 17.6, "highest_NQR_line_MHz": 9.45}}}, "ground_state": {"method": "r²SCAN+rVV10", "program": "dft", "energy_above_hull_meV_per_atom": 0, "magnetic_order": "none"}, "notes_on_the_results": {"notes": ["By Löwdin's projections, S1's p orbital along the axis of Vzz holds 1.36 electrons, and the two across it 1.63 each on average; S2's p orbital along the axis of Vzz holds 1.36 electrons, and the two across it 1.64 each on average; S3's p orbital along the axis of Vzz holds 1.73 electrons, and the two across it 1.42 each on average. These counts move charge from anions to cations, so they compare only between sites with like neighbours, and to about 0.03 electron. In our tests such counts followed large changes of a gradient, but not always those of about 10%.", "Where the asymmetry is near 1, Vzz's sign and axis say little.", "The remaining notes are on the crystal's structure and ground state.", "Learned potentials relaxed some other structures of this formula and put them higher, and DFT didn't calculate them, so one may still be lower."]}, "run_times": {"this_property": ["r²SCAN+rVV10 single point with electric field gradients (12 atoms, 120 k-points): 10 s on 16 vCPUs (AMD EPYC).", "r²SCAN+rVV10 single point (12 atoms, 120 k-points): 13 s on 16 vCPUs (AMD EPYC).", "Together these used 6.1 vCPU-minutes."]}}